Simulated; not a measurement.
{"formula": "La2NiPN", "space_group": "P2_1/m", "property": "orbital make-up of the electronic states", "method": {"name": "r²SCAN, with Löwdin's projections of the states", "program": "our DFT code", "known_error": "In our tests on 61 crystals, our DFT code and VASP agreed within 0.05 eV on a centre and 1 point on a share nine times in ten, but another choice of orbitals often changes a share by 10 to 60% of itself, and typically moves a centre by 0.1 eV, or by 0.3 for an early metal's d and 0.7 for a metal's p."}, "notes": ["Our DFT code projects the states on free atoms' orbitals, made orthogonal by Löwdin's method, and our own script averages over energy, so counts and shares are approximate.", "A shell's centre is the mean energy of the middle 80% of its filled states, over all its element's atoms, and its marks are the means around their 10% and 90% points. Its count includes its share of the bonds, so a formally empty shell has one too.", "What a shell has below the lowest energy that is counted, as in the 2s bands of N, O and F, is left out, so its count can be short.", "Energies are from the Fermi level, and states are counted down to −12 eV. A shell may have gaps between its marks, so its centre is a mean and needn't be a level. Weight in a distant band can pull a mark far out, and the centre too.", "Densities of states are of both spins, and are converged to about 5%, except beside narrow peaks and in dips. Those at the Fermi level are averaged over about 0.1 eV, so beside a steep edge they take in its tail.", "The rest of the states lies in shells that aren't named, such as most elements' outer s, or in no orbital, as between the atoms. Most metals' empty p shells aren't projected on, so their neighbours' counts and shares take in part of that weight.", "The d shell of La is wide enough to take in part of the neighbours' states, so its weight in the filled states and at the Fermi level can be too high.", "The f shell of La is empty in the free atom, so its count is mixed in from other states, and its weight in the filled states and at the Fermi level depends much on the projection."], "values": {"filled_shells": {"La 5d": {"electrons_per_atom": 1.8, "centre_eV": -2.84, "lower_mark_eV": -6.2, "upper_mark_eV": -0.8}, "La 4f": {"electrons_per_atom": 0.2, "centre_eV": -2.18, "lower_mark_eV": -4.3, "upper_mark_eV": -0.5}, "Ni 3d": {"electrons_per_atom": 8.8, "centre_eV": -2.06, "lower_mark_eV": -3.8, "upper_mark_eV": -0.9}, "P 3p": {"electrons_per_atom": 3.9, "centre_eV": -3.11, "lower_mark_eV": -4.6, "upper_mark_eV": -1.0}, "N 2p": {"electrons_per_atom": 4.0, "centre_eV": -3.39, "lower_mark_eV": -4.5, "upper_mark_eV": -1.3}}, "states_at_the_fermi_level_per_eV_per_atom": 0.26, "mean_states_per_eV_per_atom_in_ranges_from_the_fermi_level": {"−1.5 to 0 eV": 0.73, "−0.3 to 0 eV": 0.18, "0 to 0.3 eV": 0.57, "0 to 1.5 eV": 0.48}, "shares_at_the_fermi_level_percent": {"La 5d": 50, "Ni 3d": 24, "P 3p": 7, "N 2p": 6, "La 4f": 6, "the rest": 8}, "states_at_the_fermi_level_per_eV_per_atom_of_its_element": {"La 5d": 0.32, "La 4f": 0.036, "Ni 3d": 0.3, "P 3p": 0.096, "N 2p": 0.08}}, "structure": {"cell": {"a": 6.376, "b": 3.955, "c": 8.112, "beta": 107.42}, "sites": [["La", "2e", 0.2125, 0.25, 0.3893], ["La", "2e", 0.2255, 0.25, 0.9643], ["Ni", "2e", 0.5244, 0.25, 0.7497], ["P", "2e", 0.6728, 0.25, 0.3032], ["N", "2e", 0.8402, 0.25, 0.8315]], "relaxed_in": "r²SCAN", "starting_structure": "a calculated one from the Alexandria database"}, "ground_state": {"method": "r²SCAN", "program": "our DFT code", "energy_above_hull_meV_per_atom": 45, "magnetic_order": "none"}, "notes_on_the_results": {"notes": ["Within 1.5 eV of the Fermi level the density of states, per eV and atom and averaged over about 0.1 eV, is highest (1.32) at −1.30 eV. It stays above half of that from −2.33 to −0.83 eV, which reaches beyond those 1.5 eV. Within 1.5 eV of the Fermi level it is lowest (0.18) at −0.15 eV."]}, "run_times": {"this_property": ["Our DFT code, r²SCAN single point with density of states (10 atoms, 270 k-points, 1,683-point k-mesh for the density of states): 36 s on 16 vCPUs (AMD EPYC)."]}}